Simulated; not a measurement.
{"series": "On fluorinated α-Al₂O₃(0001), with 10.2 F per nm², GaL₃ hands one L to one Al atom, and leaves with one of the surface's halogen atoms", "what_changes": "the ligand L", "about": "These values are gathered from the members' own records, and the series may have further members that aren't given here. A pair of members is compared in the methods that have both. The methods disagree on it if two put it in opposite orders, each by more than any stated margin, and it's otherwise too close to tell if one is within that margin. Signs are counted likewise. A percentage is null where the mean size is within the margin. Agreement between methods doesn't show that they're right.", "quantities": [{"quantity": "the largest rise on the whole way from the reactants to the products, any desorption included, in eV", "methods_and_checks": ["A model of a step in thermal atomic layer etching. Materials and reagents are varied systematically, so this pair needn't be a known or workable etch. A star marks what is bound to the surface. Each gas is the one written molecule, though some would condense or form dimers, as those of Al and Ga do strongly. Plane-wave PAW DFT on slabs in the DFT code, with no zero-point terms. A learned potential proposed the structures, r²SCAN+rVV10 converged them, and any other method is a single point on those. This sort missed our check against the temperatures at which chlorosilanes begin to exchange Cl for F on fluoride powders, which tests only an order. Over 14 cases, the path's highest point over the free reagent in r²SCAN+rVV10 put 16 of 22 like pairs (73%) in the measured order, where the mark was 75% and chance gives 50%. No other reagent or sort of surface was tested. Si(CH₃)₄, which doesn't react, lay above SiCl₄ on 5 of the 5 fluorides that have both values, where the mark was 5 of 6. No single step's measured barrier was found. RPBE has no dispersion term, so can put a state that dispersion binds, as it does a large adsorbed molecule, far too high. The methods' agreement is therefore also counted without it. A search with twice the effort and another seed led DFT to a highest saddle or a product over 0.1 eV lower in 8 of 28 repeated cases (by up to 1.19 eV), and to another sort of outcome in 3. On bare oxides alone, it found a lower one in 4 of 7. "], "members": [{"member": "CH₃", "note": "F* + Ga(CH₃)₃ → CH₃* + GaF(CH₃)₂. Ga goes to a terminal F of the same Al atom. It's on the prepared surface, which can rebuild to a lower form. No path was found."}, {"member": "Cl", "note": "F* + GaCl₃ → Cl* + GaFCl₂. Ga goes to a terminal F of the same Al atom. The Ga–F bond is already made at the path's start, and its forming may have a barrier. In r²SCAN+rVV10 this path's own products lie 1.5 eV above the saddle. It's on the prepared surface, which can rebuild to a lower form. Its own record lists a doubt.", "r²SCAN+rVV10": 1.74, "HSE06-D3(BJ)": 1.67, "rev-vdW-DF2": 1.45, "RPBE": 0.72, "ωB97M-V": 1.71}, {"member": "NMe₂", "note": "F* + Ga(NMe₂)₃ → NMe₂* + GaF(NMe₂)₂. NMe₂ is dimethylamide. Ga goes to a terminal F of the same Al atom. The Ga–F bond is already made at the path's start, and its forming may have a barrier. In r²SCAN+rVV10 this path's own products lie 0.8 eV above the saddle. It's on the prepared surface, which can rebuild to a lower form. Its own record lists a doubt.", "r²SCAN+rVV10": 2.47, "HSE06-D3(BJ)": 2.29, "rev-vdW-DF2": 1.97, "RPBE": 1.12, "ωB97M-V": 2.46}], "agreement": {"margin": 0.03, "all methods but RPBE": {"on_each_member's_sign": {"agree": 2, "disagree": 0}, "on_each_pair's_order": {"agree": 1, "disagree": 0}}, "all methods": {"on_each_member's_sign": {"agree": 2, "disagree": 0}, "on_each_pair's_order": {"agree": 1, "disagree": 0}}, "HSE06-D3(BJ) against r²SCAN+rVV10": {"on_each_member's_sign": {"agree": 2, "disagree": 0}, "on_each_pair's_order": {"agree": 1, "disagree": 0}, "mean_difference": -0.125, "mean_absolute_difference_as_percent_of_the_mean_size": 5.9, "mean_absolute_difference_in_changes_between_members_as_percent_of_their_mean_size": 15.1}, "rev-vdW-DF2 against r²SCAN+rVV10": {"on_each_member's_sign": {"agree": 2, "disagree": 0}, "on_each_pair's_order": {"agree": 1, "disagree": 0}, "mean_difference": -0.395, "mean_absolute_difference_as_percent_of_the_mean_size": 18.8, "mean_absolute_difference_in_changes_between_members_as_percent_of_their_mean_size": 28.8}, "ωB97M-V against r²SCAN+rVV10": {"on_each_member's_sign": {"agree": 2, "disagree": 0}, "on_each_pair's_order": {"agree": 1, "disagree": 0}, "mean_difference": -0.02, "mean_absolute_difference_as_percent_of_the_mean_size": 1.0, "mean_absolute_difference_in_changes_between_members_as_percent_of_their_mean_size": 2.7}, "RPBE against r²SCAN+rVV10": {"on_each_member's_sign": {"agree": 2, "disagree": 0}, "on_each_pair's_order": {"agree": 1, "disagree": 0}, "mean_difference": -1.19, "mean_absolute_difference_as_percent_of_the_mean_size": 56.3, "mean_absolute_difference_in_changes_between_members_as_percent_of_their_mean_size": 45.2}}}, {"quantity": "the adsorption energy, in eV", "methods_and_checks": ["A model of a step in thermal atomic layer etching. Materials and reagents are varied systematically, so this pair needn't be a known or workable etch. A star marks what is bound to the surface. Each gas is the one written molecule, though some would condense or form dimers, as those of Al and Ga do strongly. Plane-wave PAW DFT on slabs in the DFT code, with no zero-point terms. A learned potential proposed the structures, r²SCAN+rVV10 converged them, and any other method is a single point on those. This sort missed our check against the temperatures at which chlorosilanes begin to exchange Cl for F on fluoride powders, which tests only an order. Over 14 cases, the path's highest point over the free reagent in r²SCAN+rVV10 put 16 of 22 like pairs (73%) in the measured order, where the mark was 75% and chance gives 50%. No other reagent or sort of surface was tested. Si(CH₃)₄, which doesn't react, lay above SiCl₄ on 5 of the 5 fluorides that have both values, where the mark was 5 of 6. No single step's measured barrier was found. RPBE has no dispersion term, so can put a state that dispersion binds, as it does a large adsorbed molecule, far too high. The methods' agreement is therefore also counted without it. A search with twice the effort and another seed led DFT to a highest saddle or a product over 0.1 eV lower in 8 of 28 repeated cases (by up to 1.19 eV), and to another sort of outcome in 3. On bare oxides alone, it found a lower one in 4 of 7. "], "members": [{"member": "CH₃", "note": "F* + Ga(CH₃)₃ → CH₃* + GaF(CH₃)₂. The gas is bound as an adduct, by its Ga to the surface's F. A ligand has all but passed to the surface. It's on the prepared surface, which can rebuild to a lower form. Its own record lists a doubt.", "r²SCAN+rVV10": -1.06, "HSE06-D3(BJ)": -1.02, "rev-vdW-DF2": -0.83, "RPBE": 0.05, "ωB97M-V": -1.0}, {"member": "Cl", "note": "F* + GaCl₃ → Cl* + GaFCl₂. The gas is bound as an adduct, by its Ga to the surface's F. It's on the prepared surface, which can rebuild to a lower form. Its own record lists a doubt.", "r²SCAN+rVV10": -1.16, "HSE06-D3(BJ)": -1.16, "rev-vdW-DF2": -0.9, "RPBE": -0.14, "ωB97M-V": -1.12}, {"member": "NMe₂", "note": "F* + Ga(NMe₂)₃ → NMe₂* + GaF(NMe₂)₂. NMe₂ is dimethylamide. The gas is bound as an adduct, by its Ga to the surface's F. It's on the prepared surface, which can rebuild to a lower form. Its own record lists a doubt.", "r²SCAN+rVV10": -2.39, "HSE06-D3(BJ)": -2.3, "rev-vdW-DF2": -1.91, "RPBE": -0.13, "ωB97M-V": -2.43}], "agreement": {"margin": 0.03, "all methods but RPBE": {"on_each_member's_sign": {"agree": 3, "disagree": 0}, "on_each_pair's_order": {"agree": 3, "disagree": 0}}, "all methods": {"on_each_member's_sign": {"agree": 2, "disagree": 1}, "on_each_pair's_order": {"agree": 2, "disagree": 0, "too_close_to_tell": 1}}, "HSE06-D3(BJ) against r²SCAN+rVV10": {"on_each_member's_sign": {"agree": 3, "disagree": 0}, "on_each_pair's_order": {"agree": 3, "disagree": 0}, "mean_difference": 0.0433, "mean_absolute_difference_as_percent_of_the_mean_size": 2.8, "mean_absolute_difference_in_changes_between_members_as_percent_of_their_mean_size": 6.8}, "rev-vdW-DF2 against r²SCAN+rVV10": {"on_each_member's_sign": {"agree": 3, "disagree": 0}, "on_each_pair's_order": {"agree": 3, "disagree": 0}, "mean_difference": 0.323, "mean_absolute_difference_as_percent_of_the_mean_size": 21.0, "mean_absolute_difference_in_changes_between_members_as_percent_of_their_mean_size": 18.8}, "ωB97M-V against r²SCAN+rVV10": {"on_each_member's_sign": {"agree": 3, "disagree": 0}, "on_each_pair's_order": {"agree": 3, "disagree": 0}, "mean_difference": 0.02, "mean_absolute_difference_as_percent_of_the_mean_size": 3.0, "mean_absolute_difference_in_changes_between_members_as_percent_of_their_mean_size": 7.5}, "RPBE against r²SCAN+rVV10": {"on_each_member's_sign": {"agree": 2, "disagree": 1}, "on_each_pair's_order": {"agree": 2, "disagree": 0, "too_close_to_tell": 1}, "mean_difference": 1.46, "mean_absolute_difference_as_percent_of_the_mean_size": 95.2, "mean_absolute_difference_in_changes_between_members_as_percent_of_their_mean_size": 93.2}}}, {"quantity": "the reaction energy, in eV", "methods_and_checks": ["A model of a step in thermal atomic layer etching. Materials and reagents are varied systematically, so this pair needn't be a known or workable etch. A star marks what is bound to the surface. Each gas is the one written molecule, though some would condense or form dimers, as those of Al and Ga do strongly. Plane-wave PAW DFT on slabs in the DFT code, with no zero-point terms. A learned potential proposed the structures, r²SCAN+rVV10 converged them, and any other method is a single point on those. This sort missed our check against the temperatures at which chlorosilanes begin to exchange Cl for F on fluoride powders, which tests only an order. Over 14 cases, the path's highest point over the free reagent in r²SCAN+rVV10 put 16 of 22 like pairs (73%) in the measured order, where the mark was 75% and chance gives 50%. No other reagent or sort of surface was tested. Si(CH₃)₄, which doesn't react, lay above SiCl₄ on 5 of the 5 fluorides that have both values, where the mark was 5 of 6. No single step's measured barrier was found. RPBE has no dispersion term, so can put a state that dispersion binds, as it does a large adsorbed molecule, far too high. The methods' agreement is therefore also counted without it. A search with twice the effort and another seed led DFT to a highest saddle or a product over 0.1 eV lower in 8 of 28 repeated cases (by up to 1.19 eV), and to another sort of outcome in 3. On bare oxides alone, it found a lower one in 4 of 7. "], "members": [{"member": "CH₃", "note": "F* + Ga(CH₃)₃ → CH₃* + GaF(CH₃)₂. It's on the prepared surface, which can rebuild to a lower form. Its own record lists a doubt.", "r²SCAN+rVV10": 0.33, "HSE06-D3(BJ)": 0.29, "rev-vdW-DF2": 0.26, "RPBE": 0.31, "ωB97M-V": 0.31}, {"member": "Cl", "note": "F* + GaCl₃ → Cl* + GaFCl₂. It's on the prepared surface, which can rebuild to a lower form. Its own record lists a doubt.", "r²SCAN+rVV10": 0.55, "HSE06-D3(BJ)": 0.51, "rev-vdW-DF2": 0.55, "RPBE": 0.58, "ωB97M-V": 0.54}, {"member": "NMe₂", "note": "F* + Ga(NMe₂)₃ → NMe₂* + GaF(NMe₂)₂. NMe₂ is dimethylamide. It's on the prepared surface, which can rebuild to a lower form. Its own record lists a doubt.", "r²SCAN+rVV10": 0.08, "HSE06-D3(BJ)": -0.01, "rev-vdW-DF2": 0.06, "RPBE": 0.17, "ωB97M-V": 0.03}], "agreement": {"margin": 0.03, "all methods but RPBE": {"on_each_member's_sign": {"agree": 2, "disagree": 0, "too_close_to_tell": 1}, "on_each_pair's_order": {"agree": 3, "disagree": 0}}, "all methods": {"on_each_member's_sign": {"agree": 2, "disagree": 0, "too_close_to_tell": 1}, "on_each_pair's_order": {"agree": 3, "disagree": 0}}, "HSE06-D3(BJ) against r²SCAN+rVV10": {"on_each_member's_sign": {"agree": 2, "disagree": 0, "too_close_to_tell": 1}, "on_each_pair's_order": {"agree": 3, "disagree": 0}, "mean_difference": -0.0567, "mean_absolute_difference_as_percent_of_the_mean_size": 17.7, "mean_absolute_difference_in_changes_between_members_as_percent_of_their_mean_size": 10.6}, "rev-vdW-DF2 against r²SCAN+rVV10": {"on_each_member's_sign": {"agree": 3, "disagree": 0}, "on_each_pair's_order": {"agree": 3, "disagree": 0}, "mean_difference": -0.03, "mean_absolute_difference_as_percent_of_the_mean_size": 9.4, "mean_absolute_difference_in_changes_between_members_as_percent_of_their_mean_size": 14.9}, "ωB97M-V against r²SCAN+rVV10": {"on_each_member's_sign": {"agree": 2, "disagree": 0, "too_close_to_tell": 1}, "on_each_pair's_order": {"agree": 3, "disagree": 0}, "mean_difference": -0.0267, "mean_absolute_difference_as_percent_of_the_mean_size": 8.3, "mean_absolute_difference_in_changes_between_members_as_percent_of_their_mean_size": 8.5}, "RPBE against r²SCAN+rVV10": {"on_each_member's_sign": {"agree": 3, "disagree": 0}, "on_each_pair's_order": {"agree": 3, "disagree": 0}, "mean_difference": 0.0333, "mean_absolute_difference_as_percent_of_the_mean_size": 14.6, "mean_absolute_difference_in_changes_between_members_as_percent_of_their_mean_size": 23.4}}}]}